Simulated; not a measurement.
{"material": "bilayer MgPTe₃", "family": "van der Waals bilayers", "design": {"layer": "MgPTe3"}, "joint": "bilayer MgPTe₃", "method": "Two layers in vacuum, at 0 K, with their atoms and lattice relaxed in r²SCAN+rVV10 (PAW, 500 eV, and 700 eV for the lattice). They are also pressed up to 1.2 Å closer and relaxed again, and the lower minimum is kept. Stiffnesses are those between the layers' centres of mass, with each plane of atoms free to move as a whole, and that for shear is the mean of two directions. The parted layers keep the joint's lattice. Where a crystal has two unlike gaps that alternate, only one is calculated. Band gaps are found on a k-mesh, where any spin–orbit shift is r²SCAN's, and any shift to HSE06 is interpolated from a mesh that may be coarser. Energies and forces have no spin–orbit coupling or dipole correction. No other stacking, magnetic order or charge-density wave is sought.", "check_against_measurements": {"summary": "Against the shear modes of few-layer graphene, hBN and 18 stacks of chalcogenides, measured by Raman scattering or pump and probe, the mean shear stiffness was 38% off in a change between two of them, and it met the check's bar only without Bi₂Te₃ (Zhao et al., 2014), which had been set aside beforehand. It was too low in every case, and by 26 to 62% in the tellurides, among them MnBi₂Te₄ (Bartram et al., 2022), the only magnet or ternary, and one crystal's softer direction was threefold off (Froehlicher et al., 2017). Against breathing modes the normal stiffness was too low in 17 of 20 crystals, and most of its error is from Bi₂Te₃ and MnBi₂Te₄, whose measurements others contradict. The gap was 0.15 Å wider on average than 26 bulk crystals' (Crystallography Open Database), or 0.08 Å without the four whose outermost atoms are pnictogens. The work of separation missed its bar, and at 0.19 J/m² off in a change did no better than predicting none.", "properties": {"shear stiffness": {"bar": "met", "least_change_taken_as_resolved": "40%"}, "normal stiffness": {"bar": "missed, with an error in a change of 76% on all 20 crystals, against a bar of 28%, and 104% for predicting no change", "least_change_taken_as_resolved": "80%"}, "gap between the layers": {"bar": "missed, with an error in a change of 0.33 Å, against a bar of 0.15, and 0.64 for predicting no change", "least_change_taken_as_resolved": "0.35 Å"}}, "failed": {"work of separation": "an error in a change of 0.19 J/m², against a bar of 0.10 and 0.19 for predicting no change"}}, "start": "The layers began as they lie in a library's structure of the crystal, which a learned potential had relaxed. The library doesn't list that structure as measured. Their gap began at 4.11 Å. Once relaxed, they were pressed 1.2 Å closer and relaxed again, which led to the same energy, within 0.002 J/m².", "spins": "The calculation has no spin polarisation.", "k_mesh": [9, 9], "values": {"normal_stiffness_GPa_per_nm": 36.4, "breathing_mode_per_cm": 24.3, "breathing_mode_share_of_rigid_motion": 1.0, "shear_stiffness_GPa_per_nm": 16.6, "shear_modes_per_cm": [16.4, 16.4], "gap_between_outermost_nuclei_angstrom": 3.464, "nearest_atoms": "Te–Te", "nearest_distance_angstrom": 4.15, "work_of_separation_J_per_m2": 0.253, "rigid_pull_angstrom_and_J_per_m2": [[-0.3555, 0.0318], [-0.1755, 0.0067], [0.0045, 0.0], [0.1845, 0.0056], [0.3645, 0.0189], [0.5445, 0.0365], [0.7245, 0.0561], [0.9045, 0.0759], [1.0845, 0.095]], "one_layer_as_it_lies_in_the_joint": {"method": "HSE06 plus r²SCAN's spin–orbit shift", "band_gap_eV": 1.7}, "bilayer": {"method": "HSE06 plus r²SCAN's spin–orbit shift", "band_gap_eV": 1.72}}, "structure_before_relaxing": {"lattice_angstrom": [[7.0411, 0.0, 0.0], [-3.5206, 6.0978, 0.0], [0.0, 0.0, 25.92]], "symbols": ["Mg", "Te", "Te", "Te", "Te", "Te", "Te", "P", "Mg", "P", "Mg", "Te", "Te", "Te", "Te", "Te", "Te", "P", "Mg", "P"], "positions_angstrom": [[0.0, 0.0, 9.035], [1.155, 2.06, 7.233], [-1.207, 6.095, 10.904], [-1.155, 2.005, 10.904], [1.159, 6.068, 7.233], [2.362, 4.095, 10.904], [-2.314, 4.068, 7.233], [3.521, 2.033, 7.939], [0.0, 4.065, 9.103], [3.521, 2.033, 10.199], [3.521, 2.033, 16.817], [4.676, 4.093, 15.016], [5.835, 2.03, 18.687], [2.366, 4.038, 18.687], [1.159, 2.003, 15.016], [2.362, 0.03, 18.687], [4.727, 0.002, 15.016], [0.0, 4.065, 15.721], [0.0, 0.0, 16.885], [0.0, 4.065, 17.981]], "layer": [0, 0, 0, 0, 0, 0, 0, 0, 0, 0, 1, 1, 1, 1, 1, 1, 1, 1, 1, 1]}, "structure": {"lattice_angstrom": [[6.9646, 0.0, 0.0], [-3.4823, 6.0315, 0.0], [0.0, 0.0, 25.92]], "symbols": ["Mg", "Te", "Te", "Te", "Te", "Te", "Te", "P", "Mg", "P", "Mg", "Te", "Te", "Te", "Te", "Te", "Te", "P", "Mg", "P"], "positions_angstrom": [[0.0, 0.0, 9.34], [1.145, 2.045, 7.542], [-1.204, 6.038, 11.226], [-1.144, 1.97, 11.226], [1.139, 6.001, 7.542], [2.348, 4.055, 11.226], [-2.284, 4.017, 7.542], [3.482, 2.01, 8.256], [0.0, 4.021, 9.419], [3.482, 2.01, 10.509], [3.482, 2.01, 16.497], [4.627, 4.061, 14.69], [5.766, 2.014, 18.374], [2.337, 3.987, 18.374], [1.134, 1.976, 14.69], [2.343, 0.031, 18.374], [4.686, -0.006, 14.69], [0.0, 4.021, 15.407], [0.0, 0.0, 16.576], [0.0, 4.021, 17.66]], "layer": [0, 0, 0, 0, 0, 0, 0, 0, 0, 0, 1, 1, 1, 1, 1, 1, 1, 1, 1, 1]}, "run_times": ["r²SCAN+rVV10 relaxation of the lattice in the DFT code, 2 runs (20 atoms): 237 to 247 s each on 16 vCPUs (AMD EPYC, Intel Xeon).", "r²SCAN+rVV10 relaxation, 3 runs (10 to 20 atoms): 18 to 56 s each on 16 vCPUs (AMD EPYC, Intel Xeon).", "r²SCAN+rVV10 single points, 9 runs (20 atoms): 196 to 934 s each on 16 vCPUs (AMD EPYC, Intel Xeon).", "r²SCAN+rVV10 band edges, 4 runs (10 to 20 atoms): 9 to 32 s each on 16 vCPUs (AMD EPYC, Intel Xeon).", "r²SCAN spin–orbit band edges (10 atoms): 56 s on 16 vCPUs (AMD EPYC).", "HSE06 band edges, 2 runs (10 to 20 atoms): 76 to 209 s each on 16 vCPUs (AMD EPYC, Intel Xeon).", "r²SCAN spin–orbit band edges (20 atoms): 71 s on 60 vCPUs (AMD EPYC)."]}